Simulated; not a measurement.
{"formula": "KHg2InF8", "space_group": "P-1", "property": "relaxed structure and formation energy", "method": {"name": "r²SCAN", "program": "our DFT code", "known_error": "On oxides and halides in our tests, it missed measured formation enthalpies by 0.07 eV per atom and volumes by 1% on average. Its competing phases and elements may have used any of our builds. Put on one zero, their energies agreed within 0.13 meV per atom in nine of ten, but about one magnetic run in fifty ended in another state."}, "notes": ["The values with spin–orbit coupling rest on a further run, with no atom moved. All the others leave it out. In our tests on six compounds, our DFT code and VASP differed by 0.01 eV per atom on average in the coupling's effect on the formation energy.", "The hull is built from a list of measured and predicted phases of these elements, in the same method. Most of those were relaxed by a learned potential and then loosely by DFT, which in a few left the potential's cell as it was.", "A label such as F1 counts that element's sites, in the structure's order.", "Our list of phases has no other structure of this formula, so none was compared.", "The gap of a halide in r²SCAN is typically 25 to 35% too narrow, by our tests."], "values": {"formation_energy_eV_per_atom": -2.229, "energy_above_hull_meV_per_atom": 47, "cohesive_energy_eV_per_atom": 3.16, "band_gap_eV": 2.59, "gap_is_direct": false, "least_direct_gap_eV": 2.83, "density_g_per_cm3": 6.54, "volume_Å3_per_atom": 14.97, "magnetic_order": "none", "formation_energy_with_spin_orbit_eV_per_atom": -2.219, "band_gap_with_spin_orbit_eV": 2.5, "least_direct_gap_with_spin_orbit_eV": 2.73, "dimensions_of_bonding": 3, "is_polar": false, "nearest_neighbours_Å": {"In–F": 2.07, "Hg–F": 2.09, "K–F": 2.55}, "neighbours": {"K": "8 F (2 at 2.55, 4 at 2.63 and 2 at 2.70 Å) [KF₈ cube]", "Hg": "8 F (2 at 2.09 to 2.18 and 6 at 2.45 to 2.69 Å, the nearest two 174° apart)", "In": "8 F (6 at 2.07 to 2.20 and 2 at 2.74 Å) [InF₆ octahedron, angles 75 to 105°]", "F1 and F2": "1 In at 2.07 to 2.10 Å, 2 Hg at 2.45 to 2.69 Å and 1 K at 2.63 to 2.70 Å", "F3": "2 Hg at 2.18 and 2.69 Å and 2 In at 2.20 and 2.74 Å", "F4": "2 Hg at 2.09 and 2.57 Å and 2 K at 2.55 and 2.63 Å"}, "shortest_distances_of_other_pairs_Å": {"Hg–In": 3.71, "Hg–Hg": 3.84, "K–Hg": 3.85, "K–In": 3.85}, "lowest_mixture_of_other_formulas": [{"formula": "HgF2", "space_group": "Fm-3m", "share_of_atoms": 0.5, "formation_energy_eV_per_atom": -1.614, "structure_is_from": "the Materials Project"}, {"formula": "KInF4", "space_group": "P3_121", "share_of_atoms": 0.5, "formation_energy_eV_per_atom": -2.94, "structure_is_by_analogy": true}], "energy_above_that_mixture_meV_per_atom": 47}, "structure": {"cell": {"a": 4.257, "b": 5.514, "c": 7.699, "alpha": 93.95, "beta": 89.15, "gamma": 94.69}, "sites": [["K", "1a", 0, 0, 0], ["Hg", "2i", 0.4914, 0.4872, 0.7484], ["In", "1b", 0, 0, 0.5], ["F", "2i", 0.0537, 0.7593, 0.2794], ["F", "2i", 0.0368, 0.7513, 0.6866], ["F", "2i", 0.4489, 0.2264, 0.5216], ["F", "2i", 0.5168, 0.2683, 0.0318]], "relaxed_in": "r²SCAN", "before_relaxation": {"source": "a calculated one from the Alexandria database", "space_group": "P-1", "cell": {"a": 4.606, "b": 5.601, "c": 7.746, "alpha": 95.55, "beta": 91.65, "gamma": 91.03}, "sites": [["K", "1a", 0, 0, 0], ["Hg", "2i", 0.4606, 0.476, 0.754], ["In", "1b", 0, 0, 0.5], ["F", "2i", 0.0911, 0.7517, 0.2828], ["F", "2i", 0.1135, 0.777, 0.6901], ["F", "2i", 0.3891, 0.2303, 0.516], ["F", "2i", 0.471, 0.2648, 0.0229]]}}, "notes_on_the_results": {"notes": ["DFT reaches this structure both by itself and after a learned potential has taken the relaxation's first steps. No distortion of lower symmetry was looked for, except any that an order of spins or orbitals brings, so the crystal may be unstable against one.", "Through its 8 F, Hg shares edges with 4 Hg and 4 In. Through its 8 F, In shares edges with 8 Hg and 2 In. That count leaves out K.", "The formation energy is relative to bcc K, solid Hg, tetragonal In and F₂ molecules.", "No moments survive from a start with parallel spins.", "The band gap is indirect, from the zone-boundary point k = (0.5, 0, 0.5) to Γ. The least direct gap lies at Γ. Here k is in the reciprocal axes of the conventional cell."]}, "run_times": {"relaxation_and_ground_state": ["The learned potential PET-MAD, first guess at the structure, which DFT may not use (12 atoms): 12 s on 4 vCPUs (AMD EPYC).", "Our DFT code, r²SCAN single point, 3 runs (12 atoms): from 12 s (36 k-points) to 32 s (60 k-points, spin-polarised) on 4 vCPUs (Intel Xeon), summing to 69 s.", "Our DFT code, r²SCAN single point (12 atoms, 240 k-points): 5 s on 16 vCPUs (AMD EPYC).", "Our DFT code, r²SCAN relaxation, 3 runs (12 atoms): from 3 s (36 k-points, 2 steps) to 11 s (60 k-points, 6 steps) on 16 vCPUs, summing to 19 s.", "Our DFT code, r²SCAN single point with band energies (12 atoms, 60 k-points, bands at 178 k-points): 16 s on 16 vCPUs (Intel Xeon).", "Our DFT code, r²SCAN single point with band energies (12 atoms, 60 k-points, bands at 29 k-points): 21 s on 4 vCPUs (Intel Xeon).", "Our DFT code, r²SCAN+SOC single point with band energies (12 atoms, 36 k-points, bands at 14 k-points): 17 s on 16 vCPUs (Intel Xeon).", "Together these used 22 vCPU-minutes."]}}